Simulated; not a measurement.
{"formula": "La3CrIn3Ge2", "space_group": "P-62m", "property": "electric field gradients and quadrupole couplings", "method": {"name": "r²SCAN", "program": "dft", "known_error": "In our tests on 74 crystals, none a known magnet or with a U, 83 quadrupole couplings lay typically 10% from the measured ones, but small ones can be far off, and in four salts with nearly degenerate d orbitals Fe's Mössbauer splittings were mostly 1.6 to 3 times too large."}, "notes": ["The gradients are for atoms at rest. Vzz is the tensor's principal value of largest size. A coupling is the size of eQVzz/h, for the isotope's tabulated quadrupole moment Q (Stone, IAEA, INDC(NDS)-0833, 2021).", "Spin–orbit coupling is left out, which can move the gradients at and beside In. In our tests it moved some heavy elements' by next to nothing, and Bi's in Bi₂Se₃ by over half.", "The gradients are those of the magnetic state, whose order, uneven filling of the orbitals or slight distortion can give a site a gradient or an asymmetry that the structure's symmetry forbids. Where it makes a site's atoms differ, the largest is given. An NQR line leaves out the hyperfine field of that order, which would split it.", "The remaining notes are on the crystal's structure and ground state.", "r²SCAN puts the magnetic metals Cr, Fe and Co too low in energy beside many of their compounds, so one that has been made can seem unstable, most of all where that element is among its competing phases.", "r²SCAN can give a metal moments that are too large, or that the real one lacks, and can choose the wrong order."], "caution": "Some of these results are doubtful; see the notes after them.", "values": {"sites": {"La": {"Vzz_1e21_V_per_m2": 5.58, "asymmetry": 0.44, "isotope": "139La", "quadrupole_coupling_size_MHz": 27.8, "highest_NQR_line_MHz": 5.84}, "Cr": {"Vzz_1e21_V_per_m2": -1.49, "asymmetry": 0.0, "isotope": "53Cr", "quadrupole_coupling_size_MHz": 5.41, "highest_NQR_line_MHz": 2.71}, "In": {"Vzz_1e21_V_per_m2": -14.7, "asymmetry": 0.12, "Vzz_axis": "along c", "isotope": "115In", "quadrupole_coupling_size_MHz": 274, "highest_NQR_line_MHz": 45.6}, "Ge": {"Vzz_1e21_V_per_m2": -11.6, "asymmetry": 0.0, "isotope": "73Ge", "quadrupole_coupling_size_MHz": 55.0, "highest_NQR_line_MHz": 9.16}}}, "structure": {"cell": {"a": 7.613, "c": 4.532}, "sites": [["La", "3f", 0.4086, 0, 0], ["Cr", "1a", 0, 0, 0], ["In", "3g", 0.7575, 0, 0.5], ["Ge", "2d", "1/3", "2/3", 0.5]], "relaxed_in": "r²SCAN", "starting_structure": "a calculated one from the Alexandria database"}, "ground_state": {"method": "r²SCAN", "program": "dft", "energy_above_hull_meV_per_atom": 23, "magnetic_order": "antiferromagnetic"}, "notes_on_the_results": {"notes": ["By Löwdin's projections, In's p orbital along the axis of Vzz holds 0.91 electrons, and the two across it 0.64 each on average. These counts move charge from anions to cations, so they compare only between sites with like neighbours, and to about 0.03 electron. In our tests such counts followed large changes of a gradient, but not always those of about 10%.", "At La, Cr and Ge, a coarser mesh of k-points may change the gradient by up to a quarter, or by 0.04 × 10²¹ V/m² where it is small."]}, "run_times": {"this_property": ["r²SCAN single point with electric field gradients, 2 runs (18 atoms, spin-polarised): 53 s (294 k-points) and 78 s (567 k-points) on 16 vCPUs (AMD EPYC).", "r²SCAN single point (18 atoms, 294 k-points, spin-polarised): 65 s on 16 vCPUs (AMD EPYC).", "Together these used 52 vCPU-minutes."]}}